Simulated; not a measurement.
{"formula": "La8CoRhIr2", "space_group": "P2/m", "property": "orbital make-up of the electronic states", "method": {"name": "r²SCAN, with Löwdin's projections of the states", "program": "our DFT code", "known_error": "In our tests on 61 crystals, our DFT code and VASP agreed within 0.05 eV on a centre and 1 point on a share nine times in ten, but another choice of orbitals often changes a share by 10 to 60% of itself, and typically moves a centre by 0.1 eV, or by 0.3 for an early metal's d and 0.7 for a metal's p."}, "notes": ["Our DFT code projects the states on free atoms' orbitals, made orthogonal by Löwdin's method, and our own script averages over energy, so counts and shares are approximate.", "A shell's centre is the mean energy of the middle 80% of its filled states, over all its element's atoms, and its marks are the means around their 10% and 90% points. Its count includes its share of the bonds, so a formally empty shell has one too.", "Energies are from the Fermi level, and states are counted down to −12 eV, or −17 for La 5d. A shell may have gaps between its marks, so its centre is a mean and needn't be a level. Weight in a distant band can pull a mark far out, and the centre too.", "Densities of states are of both spins, and are converged to about 5%, except beside narrow peaks and in dips. Those at the Fermi level are averaged over about 0.1 eV, so beside a steep edge they take in its tail.", "The rest of the states lies in shells that aren't named, such as most elements' outer s, or in no orbital, as between the atoms. Most metals' empty p shells aren't projected on, so their neighbours' counts and shares take in part of that weight.", "The d shell of La is wide enough to take in part of the neighbours' states, so its weight in the filled states and at the Fermi level can be too high.", "The f shell of La is empty in the free atom, so its count is mixed in from other states, and its weight in the filled states and at the Fermi level depends much on the projection.", "These states are calculated without spin–orbit coupling, which would split Ir 5d.", "The remaining notes are on the crystal's structure and ground state.", "r²SCAN puts the magnetic metals Cr, Fe and Co too low in energy beside many of their compounds, so one that has been made can seem unstable, most of all where that element is among its competing phases."], "values": {"filled_shells": {"La 5d": {"electrons_per_atom": 2.1, "centre_eV": -1.93, "lower_mark_eV": -3.5, "upper_mark_eV": -0.3}, "La 4f": {"electrons_per_atom": 0.2, "centre_eV": -2.08, "lower_mark_eV": -3.3, "upper_mark_eV": -0.3}, "Co 3d": {"electrons_per_atom": 8.0, "centre_eV": -1.67, "lower_mark_eV": -2.1, "upper_mark_eV": -1.3}, "Rh 4d": {"electrons_per_atom": 8.3, "centre_eV": -2.81, "lower_mark_eV": -3.4, "upper_mark_eV": -2.2}, "Ir 5d": {"electrons_per_atom": 8.0, "centre_eV": -2.99, "lower_mark_eV": -3.5, "upper_mark_eV": -2.3}}, "states_at_the_fermi_level_per_eV_per_atom": 0.72, "mean_states_per_eV_per_atom_in_ranges_from_the_fermi_level": {"−1.5 to 0 eV": 0.72, "−0.3 to 0 eV": 0.71, "0 to 0.3 eV": 0.91, "0 to 1.5 eV": 1.43}, "shares_at_the_fermi_level_percent": {"La 5d": 70, "La 4f": 7, "Co 3d": 3, "Ir 5d": 3, "Rh 4d": 1, "the rest": 17}, "states_at_the_fermi_level_per_eV_per_atom_of_its_element": {"La 5d": 0.75, "La 4f": 0.072, "Co 3d": 0.25, "Rh 4d": 0.091, "Ir 5d": 0.11}}, "structure": {"cell": {"a": 6.791, "b": 8.504, "c": 6.829, "beta": 91.46}, "sites": [["La", "2m", 0.2951, 0, 0.6846], ["La", "2n", 0.2965, 0.5, 0.6802], ["La", "4o", 0.1986, 0.2404, 0.1779], ["Co", "1a", 0, 0, 0], ["Rh", "1b", 0, 0.5, 0], ["Ir", "2l", 0.5, 0.2495, 0.5]], "relaxed_in": "r²SCAN", "starting_structure": "a calculated one from the Alexandria database"}, "ground_state": {"method": "r²SCAN", "program": "our DFT code", "energy_above_hull_meV_per_atom": 46, "magnetic_order": "none"}, "notes_on_the_results": {"notes": ["Within 1.5 eV of the Fermi level the density of states, per eV and atom and averaged over about 0.1 eV, is highest (1.98) at +0.75 eV. Within 1.5 eV of the Fermi level it is lowest (0.36) at −0.60 eV."]}, "run_times": {"this_property": ["Our DFT code, r²SCAN single point with density of states (12 atoms, 120 k-points, 800-point k-mesh for the density of states): 90 s on 16 vCPUs (AMD EPYC)."]}}